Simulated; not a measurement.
{"formula": "Ba4Zn3", "space_group": "I4/mmm", "property": "Bader charges", "method": {"name": "r²SCAN+rVV10, with Bader's analysis of the density", "program": "our DFT code", "known_error": "In our tests on over 100 crystals, our DFT code's and VASP's mean charges of an element differed by 0.01 e in the median, and by about 0.3 e at most, in perchlorates, where our DFT code's match a calculation with all the electrons."}, "notes": ["Sites are numbered by element in the order of the structure's list, and are given only where an element's atoms differ by 0.05 e or more.", "A Bader charge is not an oxidation state: in a salt it's usually smaller, and in an alloy it also counts how the atoms share the space.", "Our own script averages the atoms' charges, and gives any maximum of the density on a bond between two like atoms of a non-metal or metalloid to those atoms.", "Electrons between the atoms, as in an electride, count as an atom's unless the density has a maximum there."], "caution": "The crystal's structure or ground state is in some doubt; see the notes after the results.", "structure": {"cell": {"a": 4.09, "c": 32.38}, "sites": [["Ba", "4e", 0, 0, 0.1743], ["Ba", "4e", 0, 0, 0.4415], ["Zn", "2a", 0, 0, 0], ["Zn", "4e", 0, 0, 0.2727]], "relaxed_in": "r²SCAN+rVV10", "starting_structure": "a calculated one from the Alexandria database"}, "values": {"mean_charges_e": {"Ba": 0.79, "Zn": -1.05}, "charges_of_unlike_sites_e": {"Ba1": 0.84, "Ba2": 0.74, "Zn1": -1.54, "Zn2": -0.8}, "mean_basin_volumes_Å3": {"Ba": 40.1, "Zn": 36.8}}, "ground_state": {"method": "r²SCAN+rVV10", "program": "our DFT code", "energy_above_hull_meV_per_atom": 93, "magnetic_order": "none"}, "notes_on_the_results": {"notes": ["The remaining notes are on the crystal's structure and ground state.", "Another structure of this formula, one from Alexandria in space group R-3m, lies 33 meV per atom below the crystal."]}, "run_times": {"this_property": ["Our DFT code, r²SCAN+rVV10 single point with Bader charges (7 atoms, 324 k-points): 54 s on 4 vCPUs (Intel Xeon)."]}}